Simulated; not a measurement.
{"compound": "Ti(C9H27Si4)(NMe2)3", "formula": "C15H45N3Si4Ti", "g_per_mol": 427.8, "ligands_with_charges_guessed_from_their_bond_lengths": {"C9H27Si4": "C[Si](C)(C)[Si-]([Si](C)(C)C)[Si](C)(C)C, bound by 1 Si in the start", "NMe2": "C[N-]C, bound by 1 N in the start"}, "crystal": "This packing is hypothetical. The start is the measured structure of Hf(C9H27Si4)(NMe2)3 (Cai et al., 2007, doi:10.1021/ic7010293; COD 4339766), with its Hf replaced by Ti. A real crystal of the compound, if there is one, may pack or join in another way, which would probably make it less volatile. As it's used here, it's in R3c and is made of molecules, with 2 C15H45N3Si4Ti in a primitive cell.", "method": "Plane-wave PAW DFT in VASP 6.6.1, at 520 eV, without spin–orbit coupling. rev-vdW-DF2 relaxed the crystal, with its cell and in its starting symmetry unless a mode at Γ proved clearly unstable, and the free molecule. r²SCAN-D4, r²SCAN+rVV10 and, in all but the dearest crystals, PBE0-D4 are single points on those structures. The compound is taken to stay this crystal and to evaporate whole: melting, other crystal forms, the loss of a ligand and decomposition weren't calculated, so a value doesn't show that it can be sublimed. Each molecule is in a cube that keeps it over 9 Å from its images, with a dipole correction. The crystal's k-mesh is 2×2×2 for its energies, in a primitive cell of 10.9×10.9×10.9 Å, and repeats over at least 10.5 Å for its relaxation. PBE0's exact exchange is cut off at 7 Å in both phases. No larger or smaller molecule was tried in the vapour. Every method shares rev-vdW-DF2's harmonic vibrations. The crystal has no thermal expansion or disorder, which overstates the entropy of sublimation and the pressure. The gas is ideal, with one conformer and any mirror image. Above its melting point the real pressure is the liquid's, which is lower. The vibrations come from finite differences, of 0.007 Å in the gas and 0.007 Å in the crystal, in a cell of 136 atoms at one k-point, with Phonopy and no dipole–dipole correction. Imaginary modes count as real, and none as under 8 cm⁻¹. By our own approximation, each group that can turn has a weak further spring, so that its entropy tends to a free rotor's and doesn't grow without limit.", "known_errors": ["In a check against measurements, rev-vdW-DF2 met our marks for enthalpies and temperatures, but missed our mark for changes between like compounds. They're mostly halides, carbonyls, cyclopentadienyls and β-diketonates, with no amide or alkoxide. Some vibrations, single points and gases' shapes were redone after its first scores.", "On 69 measured crystals the enthalpy's mean error was 13% in rev-vdW-DF2, 13% in r²SCAN-D4, 19% in r²SCAN+rVV10 and 11% in PBE0-D4, with biases of +8%, +3%, +17% and +3%. Part of that is the measurements', as two of one compound differ by 13% on average, in the 39 that have several. In rev-vdW-DF2 the change between 92 like pairs was off by 14 kJ/mol (81% of its mean size), with the right sign in 40 of the 53 changes of 10 kJ/mol or more.", "On 29, the kelvins at which a measured pressure is reached were off by 8%, 12%, 8% and 12%, in that order of methods, and the pressures by a mean 1.0, 1.6, 1.0 and 1.7 powers of ten. For the 16 metal-organics, hypothetical packings included, log10 of the calculated pressure over the measured one averaged +1.2, +1.9, +0.1 and +2.4, and 9 M(acac)3's entropies of sublimation were 12 to 20% too high, which r²SCAN+rVV10's high enthalpies offset.", "Hypothetical packings were off by 24% in 25 enthalpies and 15% in 6 temperatures, in rev-vdW-DF2. The worst temperature, ZrBr4's, was off by -44%.", "A second DFT program, our DFT code, repeated 44 early crystals' static energies on the same structures. It differed by a mean 1.5% in r²SCAN+rVV10, but was always lower in rev-vdW-DF2: by 4 to 7% for compounds with carbon, and by up to 18% for halides.", "In small crystals, 680 eV (six tested) or finer grids (five) moved the static energies by 0.6% at most. Another 3 Å on the least vacuum and the mesh's least repeat (eleven) moved them by up to 0.3%, or 2% in SbI3. A larger cell for the vibrations moved six crystals' entropies by up to 1.6%, and their lowest optical modes by up to 7%, but in 39 whose first cell had forces of over 0.04 eV/Å it moved the entropy by up to 6%, and in 17 of those a low mode by 10 to 58%. ", "For a random 30 early molecules of over 35 atoms, a longer search of the gas's shapes, from another seed, gained at most 0.6 kJ/mol (0.3% of the static energy). "], "spin": {"net_unpaired_electrons": "0", "about": "No other spin of the crystal's own molecule was calculated."}, "sublimation": [{"change": "Ti(C9H27Si4)(NMe2)3, crystal → Ti(C9H27Si4)(NMe2)3, gas", "static_energy_kJ_per_mol": {"rev-vdW-DF2": 137.9, "r²SCAN-D4": 120.5, "r²SCAN+rVV10": 138.6, "PBE0-D4": 112.3, "range": "26.3 kJ/mol, 21% of their mean size"}, "enthalpy_at_298_K_kJ_per_mol": {"rev-vdW-DF2": 134.5, "r²SCAN-D4": 117.1, "r²SCAN+rVV10": 135.2, "PBE0-D4": 108.9, "range": "26.3 kJ/mol, 21% of their mean size"}, "entropy_at_298_K_and_1_bar_J_per_mol_K": 238, "zero_point_change_kJ_per_mol": -3.3}], "vapour_pressure_over_the_crystal": {"°C": [25, 150, 200, 250], "log10_Pa": {"r²SCAN-D4": [-3.1, 2.9, 4.4, 5.6], "r²SCAN+rVV10": [-6.3, 0.7, 2.4, 3.8], "PBE0-D4": [-1.6, 5.3, 6.4]}, "K_at_which_it_is_133_Pa_(1_Torr)": {"rev-vdW-DF2": 461, "r²SCAN-D4": 401, "r²SCAN+rVV10": 464, "PBE0-D4": 372, "range": "92 K, 22% of their mean size"}}, "parts_of_the_first_static_energy_kJ_per_mol": {"parting_the_rigid_molecules_in_rev-vdW-DF2": 142.9, "their_relaxing_in_the_gas_in_rev-vdW-DF2": -4.9, "the_D4_term_of_r²SCAN-D4": 83.9, "the_D4_term_of_PBE0-D4": 130.0}, "in_rev-vdW-DF2": {"mean_bonds_Å": {"relaxed_crystal": {"Ti–N": 1.898, "Ti–Si": 2.637}, "gas": {"Ti–N": 1.897, "Ti–Si": 2.64}}, "crystal": {"density_g_per_cm3": 1.104, "short_contacts_between_molecules_Å": {"H···H": 2.14, "C···H": 3.02, "C···C": 3.7}, "lowest_optical_modes_at_Γ_cm-1": "18 33 33 36 40 42 42 46 46 50 51 51", "space_group": "R3c", "hall_symbol": "R 3 -2\"c", "cell_Å_and_degrees": [15.234, 15.234, 19.2, 90.0, 90.0, 120.0], "fractional_sites": "Ti 0.3333 0.6667 0.9109; Si 0.4932 0.7741 0.0981; Si 0.3333 0.6667 0.0483; N 0.4226 0.8023 0.8828; C 0.1859 0.1884 0.1806; C 0.5600 0.9012 0.0521; C 0.4867 0.8026 0.1937; C 0.5774 0.7157 0.0905; C 0.3817 0.8679 0.8999; H 0.1789 0.2204 0.1304; H 0.2431 0.2525 0.2123; H 0.5484 0.8035 0.8359; H 0.6347 0.9513 0.0761; H 0.5151 0.9398 0.0553; H 0.5721 0.8924 0.9966; H 0.4443 0.7334 0.2252; H 0.4493 0.8482 0.1997; H 0.5638 0.8470 0.2156; H 0.6547 0.7691 0.1089; H 0.5835 0.6960 0.0362; H 0.5482 0.6460 0.1219; H 0.4350 0.9326 0.9329; H 0.3101 0.8257 0.9294; H 0.0322 0.2322 0.1859"}, "gas": {"Ti(C9H27Si4)(NMe2)3": {"search": "The learned potential OrbMol-v2 relaxed 40 shaken starts, with any groups turned, and no other isomer tried. DFT relaxed the shape that it has in the crystal's start, and the potential's lowest. They ended within 0.3 kJ/mol.", "ligand_atoms_at_bonding_distance": "Ti has 3 N and 1 Si", "dipole_D": 3.76, "symmetry_within_0.3_Å": {"symmetry_number": 3, "is_chiral": true}, "lowest_modes_cm-1": "27 46 46 61 61 67 71 71 76 76 76 85", "structure_Å": "Ti 0.235 -1.863 0.034; Si 0.998 1.879 1.755; Si 0.718 1.776 -1.984; Si -2.355 1.427 0.137; Si -0.095 0.756 -0.014; N 2.059 -2.224 0.409; N -0.250 -2.552 -1.666; N -0.883 -2.577 1.390; C 2.742 -2.908 1.486; C 0.470 -3.270 -2.696; C -1.993 -3.506 1.385; C 2.724 1.145 2.027; C 1.224 3.734 1.435; C 0.055 1.727 3.394; C 0.255 0.734 -3.498; C 0.019 3.515 -2.268; C 2.607 1.951 -1.976; C -3.263 0.380 1.430; C -2.564 3.243 0.643; C -3.279 1.218 -1.507; C 2.962 -1.716 -0.612; C -1.647 -2.321 -1.997; C -0.542 -2.097 2.720; H 3.322 -3.771 1.104; H 3.456 -2.237 2.005; H 2.020 -3.286 2.224; H 0.011 -4.260 -2.886; H 0.463 -2.716 -3.657; H 1.515 -3.433 -2.396; H -1.769 -4.396 2.007; H -2.913 -3.043 1.797; H -2.204 -3.851 0.363; H 3.245 1.664 2.850; H 3.345 1.240 1.121; H 2.666 0.074 2.280; H 0.259 4.241 1.282; H 1.848 3.924 0.548; H 1.721 4.204 2.302; H 0.604 2.260 4.190; H -0.063 0.680 3.713; H -0.951 2.170 3.328; H 0.628 1.203 -4.424; H -0.838 0.628 -3.590; H 0.683 -0.279 -3.430; H 0.260 4.192 -1.434; H -1.076 3.503 -2.385; H 0.449 3.945 -3.189; H 2.942 2.426 -2.914; H 3.117 0.979 -1.892; H 2.954 2.581 -1.142; H -4.320 0.687 1.510; H -2.803 0.489 2.426; H -3.236 -0.689 1.166; H -2.075 3.923 -0.072; H -2.140 3.441 1.640; H -3.636 3.501 0.677; H -4.329 1.538 -1.388; H -3.284 0.174 -1.854; H -2.832 1.832 -2.306; H 3.672 -0.976 -0.194; H 2.395 -1.208 -1.414; H 3.551 -2.533 -1.076; H -1.751 -1.708 -2.914; H -2.155 -1.777 -1.181; H -2.189 -3.275 -2.160; H -1.387 -1.552 3.184; H 0.312 -1.397 2.674; H -0.261 -2.932 3.394"}}}, "run_times": ["r²SCAN single point on a molecule, to choose its spin, in VASP (68 atoms): 71 s on 32 vCPUs (Intel Xeon).", "rev-vdW-DF2 relaxation of a crystal and its cell in VASP (136 atoms): 381 s on 16 vCPUs (AMD EPYC).", "rev-vdW-DF2 force constants of a crystal by finite differences in VASP (136 atoms): 4,665 s on 16 vCPUs (AMD EPYC).", "phonons and free energies from the force constants, in Phonopy (136 atoms): 5 s on 4 vCPUs (Intel Xeon).", "single points on a crystal, up to r²SCAN+rVV10, in VASP (136 atoms): 631 s on 16 vCPUs (AMD EPYC).", "single points on a crystal, up to PBE0, in VASP (136 atoms): 4,250 s on 16 vCPUs (AMD EPYC).", "rev-vdW-DF2 single point on a molecule in its crystal's shape, in VASP (68 atoms): 233 s on 32 vCPUs (Intel Xeon).", "a search of a molecule's shapes, with the learned potential OrbMol-v2 (68 atoms): 228 s on 8 vCPUs (Intel Xeon).", "rev-vdW-DF2 relaxation of a molecule in VASP, 2 runs (68 atoms): 283 to 422 s each on 32 vCPUs (Intel Xeon).", "rev-vdW-DF2 force constants of a molecule by finite differences in VASP, 6 runs (68 atoms): 862 to 1,190 s each on 32 vCPUs (AMD EPYC, Intel Xeon).", "single points on a molecule, up to r²SCAN+rVV10, in VASP (68 atoms): 360 s on 32 vCPUs (AMD EPYC).", "single points on a molecule, up to PBE0, in VASP (68 atoms): 216 s on 32 vCPUs (AMD EPYC)."]}